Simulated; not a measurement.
{"formula": "SrTiO3", "space_group": "Pm-3m", "property": "a dopant's or impurity's charge states, levels and formation energy", "of": {"defect": "Y on Sr's site"}, "series": ["Guests on Sr's site in SrTiO3 (Pm-3m)", "Y on Sr's site in different crystals"], "results": {"r²SCAN": {"method": {"name": "r²SCAN supercell at one k-point, searched from several starting structures in PBEsol, corrected for its size, and set against HSE06's band edges, with the energies of the states that are stable or nearly so from a larger supercell of 130 atoms", "program": "VASP 6.6.1 for the supercells and the alignment of the band edges, and our DFT code for the host's permittivities, gap in HSE06 and competing phases, with our own scripts for the search, the relaxations and the size correction", "known_error": "As it's run here, 16 levels of single donors were 0.12 eV from measured ones on average, or 39% of their mean depth. It gave no value for 4 more, which may be the harder ones. The tests of the method as it's run here weren't blind: the calculation, and our rules for which values count, were refined after results on those cases had been seen, though nothing was fitted to them. With earlier builds and no larger supercell, a blind test missed our pass mark on 20 donors, whose depths were 0.15 eV from measured ones on average (75% of the mean depth). Formation energies were checked only for 8 interstitial 3d metals in Si, and were 0.43 eV (16%) from measured ones on average, and mostly too low.", "formation_energies": "They are VASP's, all raised by 0.04 eV, which is our DFT code's difference from it on single points at a charge of +1, each with its own elements. That is because VASP's PAW files here are lighter."}, "values": {"host_band_gap_in_HSE06_eV": 3.33, "stable_charges": [1, 0], "further_charges_may_be_stable": true, "transition_levels": [{"charges": "+1/0", "rests_on": "a hydrogen-like model with r²SCAN's band mass", "above_valence_band_eV": 3.33, "below_conduction_band_eV": 0.0, "kind": "shallow donor"}], "formation_energy_with_fermi_level_at_valence_band_top_eV": {"+1": -3.07, "0": 0.26}, "formation_energy_with_fermi_level_in_mid_gap_eV": -1.4, "growth_for_these_energies": {"favours_the_defect": "most", "chemical_potentials_from_elements_at_0_K_eV": {"Y": -2.81, "Sr": -2.26}, "in_equilibrium_with": ["solid TiO from the Materials Project", "solid Y₂TiO₅ from the Materials Project"]}}, "bader_charges": {"method": "Bader's partition of r²SCAN's density in our DFT code, on VASP's structures and spins, in units of e. They are usually much smaller than formal charges.", "by_the_cell's_charge": {"+1": {"guest": 2.28, "atom_that_it_replaces": 1.63, "nearest_neighbours": [{"element": "O", "count": 8, "mean_charge": -1.33, "in_the_perfect_crystal": -1.32}]}}}, "second_code": {"method": "Our DFT code repeated the stable states in r²SCAN as single points on VASP's structures and spins, with its own PAW files and its own energies of the elements. It then searched each for a lower electronic state, with the spin free and the atoms held. The structures, the band edges, any change in a larger supercell and any hydrogen-like estimate are taken from the first calculation, so those aren't checked.", "formation_energy_from_the_elements_in_mid_gap": {"VASP_eV": -1.99, "dft_eV": -1.95, "difference_as_percent": 2.0}, "search_by_charge": {"+1": "It found no state more than 0.05 eV lower."}}}, "HSE06": {"method": {"name": "HSE06 supercell at one k-point, with the atoms relaxed from where r²SCAN left them after a search in PBEsol, and also from where the other hybrid did, and corrected for its size, with r²SCAN's changes of energy in a larger supercell of 130 atoms", "program": "Our DFT code, after the semilocal runs in VASP 6.6.1, with our own scripts for the search, the relaxations and the size correction", "known_error": "As it's run here, 19 levels of single donors were 0.10 eV from measured ones on average, or 32% of their mean depth. It gave no value for 1 more, which may be the harder ones. The tests of the method as it's run here weren't blind: the calculation, and our rules for which values count, were refined after results on those cases had been seen, though nothing was fitted to them. With an earlier build of VASP, no larger supercell and the atoms held, a blind test missed our pass mark on 20 donors, whose depths were 0.13 eV from measured ones on average (59% of the mean depth)."}, "values": {"host_band_gap_eV": 3.33, "stable_charges": [1, 0], "further_charges_may_be_stable": true, "transition_levels": [{"charges": "+1/0", "rests_on": "a hydrogen-like model with r²SCAN's band mass", "above_valence_band_eV": 3.33, "below_conduction_band_eV": 0.0, "kind": "shallow donor"}]}}, "DD-RSH-CAM": {"method": {"name": "DD-RSH-CAM supercell at one k-point, with the atoms relaxed from where r²SCAN left them after a search in PBEsol, and also from where the other hybrid did, and corrected for its size, with r²SCAN's changes of energy in a larger supercell of 130 atoms", "program": "Our DFT code, after the semilocal runs in VASP 6.6.1, with our own scripts for the search, the relaxations and the size correction", "known_error": "As it's run here, 20 levels of single donors were 0.15 eV from measured ones on average, or 50% of their mean depth, and mostly too deep. The tests of the method as it's run here weren't blind: the calculation, and our rules for which values count, were refined after results on those cases had been seen, though nothing was fitted to them. With an earlier build of VASP, no larger supercell and the atoms held, a blind test missed our pass mark on 17 donors, whose depths were 0.19 eV from measured ones on average (79% of the mean depth)."}, "values": {"host_band_gap_eV": 4.27, "stable_charges": [1, 0], "further_charges_may_be_stable": true, "transition_levels": [{"charges": "+1/0", "above_valence_band_eV": 3.98, "below_conduction_band_eV": 0.29}], "capture_of_a_carrier": {"charge_before": 0, "captures": "hole", "zero_phonon_line_eV": 3.98, "relaxation_energy_eV": 0.8, "mean_phonon_energy_meV": 90, "huang_rhys_factor": 8.9, "classical_barrier_to_nonradiative_capture_eV": 3.15, "emission_peak_if_radiative_eV": 3.18, "emission_width_at_300_K_eV": 0.65}}}}, "agreement": "The functionals r²SCAN, HSE06 and DD-RSH-CAM agree that this defect can turn positive (a donor level), and that it is stable at a charge of +1 and 0. A level counts here however deep it is, and needn't dope the crystal. Further charges may be stable in each. The one level that can be compared is (+1/0): r²SCAN, HSE06 and DD-RSH-CAM put it 100%, 100% and 93% of the way up their gaps, and differ by 7% of the gap. In r²SCAN and HSE06 it is taken as shallow, with a hydrogen-like model's depth. These results aren't independent: the hybrids start from r²SCAN's structures and spins, or from each other's, and try no other charge, and r²SCAN takes HSE06's band edges.", "formation_energy_from_the_elements_in_mid_gap": {"about": "The guest comes from its element at 0 K, and any atom that it replaces returns to its own, so no compound limits their chemical potentials. The Fermi level is in the middle of HSE06's gap, and each method has its own lowest charge there. The elements have r²SCAN's structures and magnetic orders in each method, but for weak moments and moves worth under 0.05 eV, and any change that r²SCAN found in a larger supercell is added in each. Unless it's noted otherwise, the r²SCAN and rev-vdW-DF2 values are VASP's, shifted by our DFT code's difference from it on single points in r²SCAN. The HSE06 value comes from the same code and supercells as its levels, with no dispersion forces. The rev-vdW-DF2 value comes from single points in VASP on r²SCAN's structures and spins, at each charge within 0.5 eV of the lowest in r²SCAN. HSE06's and rev-vdW-DF2's formation energies haven't been checked against measurements. HSE06's value rests on elemental Y, and a hybrid is poorly suited to a metal with partly filled d bands.", "r²SCAN": {"program": "VASP, shifted towards our DFT code", "charge": 1, "energy_eV": -1.95}, "HSE06": {"program": "our DFT code", "charge": 1, "energy_eV": -2.15, "by_charge_with_fermi_level_at_valence_band_top_eV": {"+1": -3.81}}, "rev-vdW-DF2": {"program": "VASP, shifted towards our DFT code", "charge": 1, "energy_eV": -1.78}, "agreement": {"on_the_sign": "they agree", "spread_eV": 0.37, "spread_as_percent_of_the_mean_size": 19}}, "explaining_quantities": {"about": "These are for the first supercell, and the charges that came out stable, except those whose energy is only an estimate. Each functional relaxes from the last one's structure, and stops once it's predicted to gain under 8 meV more (16 in r²SCAN, after its first step), so distances may be a few hundredths of an Å off its own minimum, or still the last one's. One k-point can split bonds that should be equal, by as much as 6% for a soft centre in a narrow gap, and so a splitting of that size doesn't show a real distortion. A guest's move off its site may be false too. Orbitals are Kohn–Sham ones at the supercell's one k-point, which misses the band edges, and count from that functional's own valence-band top with no correction for the cell's charge, so they aren't transition levels. The nearest atoms needn't all be bonded.", "host_band_edges_on_r²SCAN's_structure_with_the_mean_potentials_aligned": {"r²SCAN": {"valence_band_top_eV": 0.0, "conduction_band_bottom_eV": 2.24}, "HSE06": {"valence_band_top_eV": -0.7, "conduction_band_bottom_eV": 2.63}}, "r²SCAN": {"moments_and_shares": "within VASP's atomic spheres", "nearest_atoms_of_the_replaced_atom_Å": {"O": [2.76, 2.76, 2.76, 2.76, 2.76, 2.76, 2.76, 2.76, 2.76, 2.76, 2.76, 2.76]}, "by_charge": {"+1": {"nearest_atoms_Å": {"O": [2.37, 2.39, 2.45, 2.45, 2.47, 2.61, 2.74, 2.89, 2.94, 3.0, 3.03, 3.07]}, "guest_off_its_site_Å": 0.2, "largest_move_of_a_host_atom_Å": 0.41, "the_cell's_moment_μB": 0, "highest_filled_orbital": {"eV": -0.33, "percent_on_the_guest": 0}, "lowest_empty_orbital": {"eV": 2.63, "percent_on_the_guest": 0}}}}, "HSE06": {"moments_and_shares": "Hirshfeld's and Voronoi's, in our DFT code", "nearest_atoms_of_the_replaced_atom_Å": {"O": [2.76, 2.76, 2.76, 2.76, 2.76, 2.76, 2.76, 2.76, 2.76, 2.76, 2.76, 2.76]}, "by_charge": {"+1": {"nearest_atoms_Å": {"O": [2.3, 2.35, 2.39, 2.47, 2.6, 2.6, 2.76, 2.79, 2.96, 3.03, 3.13, 3.13]}, "guest_off_its_site_Å": 0.27, "largest_move_of_a_host_atom_Å": 0.34, "the_cell's_moment_μB": 0, "highest_filled_orbital": {"eV": -0.3, "percent_on_the_guest": 0}, "lowest_empty_orbital": {"eV": 3.92, "percent_on_the_guest": 0}}}}, "DD-RSH-CAM": {"moments_and_shares": "Hirshfeld's and Voronoi's, in our DFT code", "nearest_atoms_of_the_replaced_atom_Å": {"O": [2.76, 2.76, 2.76, 2.76, 2.76, 2.76, 2.76, 2.76, 2.76, 2.76, 2.76, 2.76]}, "by_charge": {"+1": {"nearest_atoms_Å": {"O": [2.28, 2.35, 2.37, 2.4, 2.48, 2.51, 2.91, 2.95, 3.05, 3.13, 3.14], "Ti": [3.17]}, "guest_off_its_site_Å": 0.38, "largest_move_of_a_host_atom_Å": 0.33, "the_cell's_moment_μB": 0, "highest_filled_orbital": {"eV": -0.31, "percent_on_the_guest": 0}, "lowest_empty_orbital": {"eV": 4.86, "percent_on_the_guest": 0}}, "0": {"nearest_atoms_Å": {"O": [2.33, 2.34, 2.35, 2.44, 2.53, 2.68, 2.68, 2.89, 2.97, 3.1, 3.12, 3.16]}, "guest_off_its_site_Å": 0.33, "largest_move_of_a_host_atom_Å": 0.33, "the_cell's_moment_μB": 1, "moment_on_the_guest_μB": 0.0, "highest_filled_orbital": {"eV": 2.2, "percent_on_the_guest": 0}, "lowest_empty_orbital": {"eV": 4.75, "percent_on_the_guest": 0}}}}}, "structure": {"host": {"relaxed_in": "r²SCAN", "relaxed_by": "our DFT code", "cell": {"a": 3.907}, "sites": [["Sr", "1a", 0, 0, 0], ["Ti", "1b", 0.5, 0.5, 0.5], ["O", "3c", 0, 0.5, 0.5]], "starting_structure": "a measured one from the Crystallography Open Database"}, "defect_in_r²SCAN": {"supercell_vectors_Å": [[3.907, 7.813, 3.907], [3.907, 3.907, -7.813], [-3.907, 7.813, -3.907]], "the_16_nearest_atoms_from_the_guest_by_charge_Å": {"+1": [["O", -1.71, 0.05, -1.64], ["O", -1.62, 0.05, 1.76], ["O", 0.22, 1.83, -1.6], ["O", 1.85, -1.62, 0.07], ["O", -1.49, -1.96, 0.06], ["O", 0.22, 1.94, 1.74], ["O", 0.2, -1.81, -2.05], ["O", -1.92, 2.16, 0.06], ["O", 0.21, -1.93, 2.2], ["O", 2.34, 1.87, 0.06], ["O", 2.24, 0.05, -2.04], ["O", 2.16, 0.05, 2.17], ["Ti", -1.79, -1.93, -1.93], ["Ti", -1.78, -1.92, 2.0], ["Ti", -1.79, 2.02, -1.92], ["Ti", -1.78, 2.02, 1.98]]}}}, "notes": {"on all the methods": ["The perfect crystal gains by a distortion that a defect or a carrier set off in another calculation, so it is probably unstable at 0 K. These numbers count from the undistorted form, and a state whose cell has taken up that distortion comes out too low.", "Charges from +1 to −1 were calculated, in a supercell of 60 atoms whose images lie 9.6 Å apart. There, at one mean-value k-point, away from Γ, VASP relaxed 14 defect structures with PBEsol, and then, with r²SCAN, the best at each charge that the defect held. A relaxation stops, often at its first step in the second functional, once it is predicted to gain under 4 meV more in the first or 8 meV in the second (16 after its first step), and that gain is counted. One that runs out of steps may have up to 50 meV left. The size correction (after Kumagai and Oba) uses a static permittivity taken as over 200. In our DFT code's perturbation theory with r²SCAN a polar vibration is imaginary, at 91i cm⁻¹, so the crystal has no static permittivity of its own, and that vibration is taken as real and very soft. Of the structures in PBEsol, 4 began from random distortions, at a charge of +1. Where PBEsol left other forms near the best there, the lowest few were relaxed in r²SCAN too. That stage found no clearly lower state that is counted. Since the first supercell's size can decide between close structures, one more of them, at a charge of +1, was relaxed in r²SCAN in a larger one too. No clearly lower state came of that.", "At a charge of −1 the extra electrons spread widely from each of the search's usual starting structures that settled in PBEsol, whose conduction band lies too low. So three distorted starting structures were relaxed again at a k-point where that band lies 0.10 eV higher. None gave a settled structure with those electrons localised in the gap. A DX centre isn't ruled out.", "Only the nearest neighbours are listed, so longer bonds may be left out.", "Every value leaves out spin–orbit coupling, which in r²SCAN narrows the host's gap by 0.02 eV (1%).", "The host was relaxed with its symmetry kept. On a coarser k-mesh that both codes took, VASP's gap with the supercell's PAW files differs from our DFT code's in HSE06 by −0.077 eV (−2.3%), and in DD-RSH-CAM by −0.089 eV (−2.1%). The conduction-band bottom is set by our DFT code's gap, so depths below it from VASP's cells would change by as much against VASP's own.", "DD-RSH-CAM's share of exact exchange comes from the electronic permittivity in r²SCAN, and wasn't made self-consistent. Fitted to the screening in the random-phase approximation on r²SCAN's bands, its inverse range is 1.43 Å⁻¹.", "The search can still miss a lower structure. In 91 settled defects of a random sample, twelve further random starting structures at each charge that they held lowered the least energy at some Fermi level by over 0.1 eV in 11, in r²SCAN's first supercell. The median of those falls was 0.4 eV (17% of the gap), and the largest 1.9 eV. Counting unstable charges too, 27 of 424 states fell by over 0.1 eV. This record's values include no such further random structures.", "To scale any error here, 0.1 eV is 3% of this crystal's gap in HSE06. The tests and other runs of ours that the methods' notes cite mostly used earlier builds of the programs."], "on r²SCAN": ["Aligned by the mean electrostatic potential, HSE06's valence-band top lies 0.70 eV below r²SCAN's, and its conduction-band bottom 0.39 eV above r²SCAN's, whose gap is 2.24 eV with the supercell's settings. Unless it is said below, a deep level stays put while those edges move, so its depth changes by that edge's shift.", "With r²SCAN, VASP also relaxed the states that are stable or nearly so in a larger supercell, of 130 atoms whose images lie 12.4 Å apart, and corrected them likewise. That changed their energies by −0.07 eV at +1. The results include those changes, while the structures are the first cell's. Any other charge takes the change of the nearest one that was repeated. Counting from the valence-band top, the first cell alone gave (+1/0) shallow, under 0.01 eV from the conduction-band bottom by a hydrogen-like model.", "The level (+1/0) is shallow: no deeper state of its electron was found by a search that began in PBEsol, and a hydrogen-like model with a calculated band mass of 0.89 free-electron masses binds it by under 0.01 eV.", "At a charge of +1, it has 9 O at 2.37 to 2.94 Å, where Sr had 12 O at 2.76 Å (of which 3 O are now 3.00 to 3.07 Å away).", "O₂ is taken as no richer than at 1000 K and 1 bar, and all else is at 0 K. With the Fermi level less than 3.07 eV above the valence-band top its energy is below zero, so it would form until it had pushed the Fermi level back.", "In such a compound of Ti, HSE06's gap may be too wide as well as too narrow, and the levels' depths err with it. The edges' error also passes into the formation energies of charged states, and of those with a shallow or localised carrier.", "The chemical potentials rest on energies at 0 K in r²SCAN, by our DFT code, of the elements, the host and any competing phases, each relaxed within its symmetry and searched for lower magnetic states in small cells. Those phases were picked from lists of known and predicted crystals by earlier calculations and learned potentials' estimates, so one may have been missed. Unmeasured cells that seem to be only the host with a little of the guest weren't counted.", "The formation energy depends only on the difference between the two chemical potentials, and other pairs may give the same."], "on HSE06": ["Our DFT code then relaxed the perfect cell and four of the defect's structures in HSE06, on the same lattice. The perfect cell's atoms hardly moved. The valence-band top is the perfect cell's highest level, moved by HSE06's step from its k-point to the true top, and the gap of 3.3 eV is HSE06's by our DFT code.", "At each structure's end our DFT code searched for a lower electronic state, with the net spin free. The atoms were held in that search, so it can miss a state that is lower only once they have moved. For the states that count it found none more than 0.03 eV lower.", "At a charge of +1 the defect was also relaxed from the structure and spin that it has in DD-RSH-CAM, which gave no clearly lower state that it holds tightly. At a charge of 0 the defect was also relaxed from the structure and spin that it has in DD-RSH-CAM, which gave no clearly lower state that it holds tightly.", "With r²SCAN, VASP also relaxed the states that are stable or nearly so in a larger supercell, of 130 atoms whose images lie 12.4 Å apart, and corrected them likewise. That changed their energies by −0.07 eV at +1. HSE06 wasn't run in that cell, and its energies at those charges are given the same changes. Any other charge takes the change of the nearest one that was repeated.", "As the Fermi level rises through the gap, the defect's charge goes from +1 to 0. (+1/0) is shallow: no deeper state of its electron was found, and a hydrogen-like model with a calculated band mass of 0.89 free-electron masses binds it by under 0.01 eV. No negative state was found to be stable in the gap.", "Counting from the valence-band top, the study from r²SCAN's energies, in the same gap, has (+1/0) shallow, under 0.01 eV from the conduction-band bottom by a hydrogen-like model.", "At a charge of +1, it has 9 O at 2.30 to 2.96 Å, where Sr had 12 O at 2.76 Å (of which 3 O are now 3.03 to 3.13 Å away), and lies 0.3 Å off the site.", "In HSE06 some of the charge is in a band at a charge of 0, so that state is left out.", "The defect's own relaxation in HSE06 gained 0.12 eV at +1.", "These further numbers aren't settled. A state at a charge of 0 isn't counted, since some of the charge is in a band. If it is counted, then by HSE06's own states, at +1 and 0, (+1/0) lies 0.33 eV inside the conduction band. The energy of so spread an electron depends on the cell. At its one k-point, the perfect crystal's lowest empty level lies 0.43 eV above the conduction-band bottom, and the electron gains up to 0.18 eV by exchange with itself.", "A shallow level's depth isn't the hybrid's own, since the model takes the mass and permittivity that the study in r²SCAN used. In such a compound of Ti, HSE06's gap may be too wide as well as too narrow, and the levels' depths err with it."], "on DD-RSH-CAM": ["Our DFT code then relaxed the perfect cell and three of the defect's structures in DD-RSH-CAM, on the same lattice. The perfect cell's atoms hardly moved. The valence-band top is the perfect cell's highest level, moved by DD-RSH-CAM's step from its k-point to the true top, and the gap of 4.3 eV is DD-RSH-CAM's by our DFT code. DD-RSH-CAM's share of exact exchange falls from 100% at short range to 18% at long range, which is the inverse of the crystal's electronic permittivity, and is half way between at 0.3 Å. Where a band edge is made of d levels whose shell isn't full, DD-RSH-CAM's gap can be far too wide: by 1 to 3 eV in the monoxides from MnO to NiO (Liu et al., 2020, J. Phys.: Condens. Matter 32, 015502). In our tests it is 0.7 eV too wide in TiO₂, whose shell is empty, and in LiCoO₂, whose cobalt has no moment, it is 6.5 eV where HSE06 gives 4.2.", "At each structure's end our DFT code searched for a lower electronic state, with the net spin free. The atoms were held in that search, so it can miss a state that is lower only once they have moved. For the states that count it found none more than 0.03 eV lower.", "At a charge of +1 the defect was also relaxed from the structure and spin that it has in HSE06, which gave no clearly lower state that it holds tightly.", "With r²SCAN, VASP also relaxed the states that are stable or nearly so in a larger supercell, of 130 atoms whose images lie 12.4 Å apart, and corrected them likewise. That changed their energies by −0.07 eV at +1. DD-RSH-CAM wasn't run in that cell, and its energies at those charges are given the same changes. Any other charge takes the change of the nearest one that was repeated.", "As the Fermi level rises through the gap, the defect's charge goes from +1 to 0. (+1/0) lies 3.98 eV above the valence-band top and 0.29 eV below the conduction-band bottom. No negative state was found to be stable in the gap.", "Counting from the valence-band top, the study from r²SCAN's energies, in HSE06's gap of 3.3 eV, has (+1/0) shallow, under 0.01 eV from the conduction-band bottom by a hydrogen-like model.", "At a charge of +1, it has 8 O at 2.28 to 2.95 Å, where Sr had 12 O at 2.76 Å (of which 4 O are now 3.05 to 3.19 Å away), and lies 0.4 Å off the site. At a charge of 0, with one unpaired electron and 79% of the atoms' spin on one Ti, it has 8 O at 2.33 to 2.89 Å, where Sr had 12 O at 2.76 Å (of which 4 O are now 2.97 to 3.16 Å away), and lies 0.3 Å off the site.", "The defect's own relaxation in DD-RSH-CAM gained 0.20 eV at +1 and 0.52 eV at 0.", "At a charge of 0 the defect can capture a hole from the valence-band top, which frees 3.98 eV. The atoms then move, by 2.3 amu^½ Å in mass-weighted distance, and give 0.80 eV to phonons, so the emission peaks at 3.18 eV. Of that relaxation, 0.10 eV is the correction for the cell's size, mostly for the ions' polarisation beyond it. The motion and its forces are only those within the cell. By the forces that set off that motion, the phonons' mean energy is 90 meV, and so the Huang–Rhys factor is 8.9. That makes the band 0.63 eV wide at half its height in the cold, and 0.65 eV at 300 K. The two states' parabolas cross 3.2 eV up, which is the classical barrier to capture without light. Any error in DD-RSH-CAM's gap passes into these energies. Stiff modes rule the phonons' mean energy, so the Huang–Rhys factor is a lower bound. This hybrid's light, as it's calculated here, wasn't checked against measurement."]}, "run_times": ["HSE06 single point, with a search for lower states, in our DFT code (60 atoms): 207 s on 8 vCPUs (AMD EPYC).", "HSE06 relaxation, with a search for lower states, in our DFT code, 5 runs (60 atoms): 83 to 1,726 s each on 8 vCPUs (AMD EPYC, Intel Xeon).", "HSE06 band edges of the host in our DFT code (5 atoms): 6 s on 16 vCPUs (AMD EPYC).", "DD-RSH-CAM single point, with a search for lower states, in our DFT code, 2 runs (60 atoms): 285 to 386 s each on 8 vCPUs (AMD EPYC, Intel Xeon).", "DD-RSH-CAM relaxation, with a search for lower states, in our DFT code, 5 runs (60 atoms): 120 to 3,320 s each on 8 vCPUs (AMD EPYC, Intel Xeon).", "DD-RSH-CAM band edges of the host in our DFT code (5 atoms): 7 s on 16 vCPUs (AMD EPYC).", "HSE06 single point of a reference in our DFT code, 2 runs (1 to 2 atoms): 17 to 32 s each on 8 vCPUs (AMD EPYC).", "r²SCAN single point, with a search for lower states, in our DFT code, 2 runs (60 atoms): 43 to 75 s each on 8 vCPUs (AMD EPYC, Intel Xeon).", "r²SCAN single point of a reference in our DFT code, 2 runs (1 to 2 atoms): 3 to 11 s each on 8 vCPUs (AMD EPYC, Intel Xeon)."]}